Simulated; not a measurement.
{"formula": "LaNi4Sn6", "space_group": "Fmm2", "property": "plasma frequency and Fermi velocity", "method": {"name": "r²SCAN", "program": "The DFT code and BoltzTraP2 26.3.1", "known_error": "In our tests on 28 metals, its plasma frequencies missed the measured ones by 13% in the median and were mostly too high, most of all in the magnets Fe and FeSn, at 1.7 and 2.6 times the measured."}, "notes": ["BoltzTraP2 interpolated the bands from 1166 irreducible k-points. The sums over the Fermi surface are at 300 K, without spin–orbit coupling. The plasma frequency is Drude's, unscreened. All electrons are taken to have one mean free path λ, which isn't calculated. Correlations that make electrons heavier are left out."], "structure": {"cell": {"a": 9.402, "b": 9.983, "c": 9.316}, "sites": [["La", "4a", 0, 0, 0], ["Ni", "8c", 0, 0.1685, 0.4249], ["Ni", "8d", 0.1555, 0, 0.5869], ["Sn", "8b", 0.25, 0.25, 0.0053], ["Sn", "8c", 0, 0.1896, 0.7068], ["Sn", "8d", 0.1821, 0, 0.3048]], "relaxed_in": "r²SCAN", "starting_structure": "a calculated one from the Alexandria database"}, "values": {"plasma_frequency_eV": 3.24, "rms_fermi_velocity_1e5_m_per_s": 4.15, "resistivity_times_mean_free_path_1e-16_ohm_m2": 20.7, "lowest_plasma_frequency_eV": 2.98, "highest_plasma_frequency_eV": 3.55, "resistivity_times_mean_free_path_along_best_axis_1e-16_ohm_m2": 17.4, "resistivity_times_mean_free_path_along_worst_axis_1e-16_ohm_m2": 23.8}, "ground_state": {"method": "r²SCAN", "program": "dft", "energy_above_hull_meV_per_atom": 104, "magnetic_order": "none"}, "notes_on_the_results": {"notes": ["The plasma frequency is 3.55 eV along b, 3.16 along a and 2.98 along c, with a root mean square of 3.24. On their own k-mesh, these sums have 0.46 states per eV and atom at the Fermi level.", "The resistivity times λ is 17.4 × 10⁻¹⁶ Ω m² along b, 22.1 along a and 23.8 along c, with a harmonic mean of 20.7."]}, "run_times": {"this_property": ["r²SCAN single point with band energies, 7 runs (11 atoms, 6×6×6 k-mesh): from 18 s (bands at 64 k-points) to 80 s (bands at 320 k-points) on 16 vCPUs, summing to 4.5 min.", "BoltzTraP2, band interpolation and Boltzmann transport, 4 runs (11 atoms): from 5 s (6 bands, 64 irreducible k-points) to 13 s (7 bands, 1,166 irreducible k-points) on 4 vCPUs (AMD EPYC), summing to 30 s.", "Together these used 74 vCPU-minutes."]}}